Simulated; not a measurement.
{"formula": "Ca2Au3Ga", "space_group": "Fmmm", "property": "orbital make-up of the electronic states", "method": {"name": "r²SCAN, with Löwdin's projections of the states", "program": "our DFT code", "known_error": "In our tests on 61 crystals, our DFT code and VASP agreed within 0.05 eV on a centre and 1 point on a share nine times in ten, but another choice of orbitals often changes a share by 10 to 60% of itself, and typically moves a centre by 0.1 eV, or by 0.3 for an early metal's d and 0.7 for a metal's p."}, "notes": ["Our DFT code projects the states on free atoms' orbitals, made orthogonal by Löwdin's method, and our own script averages over energy, so counts and shares are approximate.", "A shell's centre is the mean energy of the middle 80% of its filled states, over all its element's atoms, and its marks are the means around their 10% and 90% points. Its count includes its share of the bonds, so a formally empty shell has one too.", "Energies are from the Fermi level, and states are counted down to −12 eV, or −17 for Ga 4s and Ga 4p. A shell may have gaps between its marks, so its centre is a mean and needn't be a level. Weight in a distant band can pull a mark far out, and the centre too.", "Densities of states are of both spins, and are converged to about 5%, except beside narrow peaks and in dips. Those at the Fermi level are averaged over about 0.1 eV, so beside a steep edge they take in its tail.", "The rest of the states lies in shells that aren't named, such as most elements' outer s, or in no orbital, as between the atoms. Most metals' empty p shells aren't projected on, so their neighbours' counts and shares take in part of that weight.", "The empty d shell of Ca is projected on for the shares, and not for the counts.", "The d shell of Ca is wide enough to take in part of the neighbours' states, so its weight at the Fermi level can be too high.", "These states are calculated without spin–orbit coupling, which would split Au 5d."], "caution": "The crystal's structure or ground state is in some doubt; see the notes after the results.", "structure": {"cell": {"a": 7.228, "b": 9.239, "c": 15.889}, "sites": [["Ca", "8f", 0.25, 0.25, 0.25], ["Ca", "8g", 0.2416, 0, 0], ["Au", "8i", 0, 0, 0.1731], ["Au", "16m", 0, 0.2383, 0.4131], ["Ga", "8i", 0, 0, 0.3331]], "relaxed_in": "r²SCAN", "starting_structure": "a calculated one from the Alexandria database"}, "values": {"filled_shells": {"Au 5d": {"electrons_per_atom": 9.8, "centre_eV": -4.59, "lower_mark_eV": -5.7, "upper_mark_eV": -3.4}, "Ga 4s": {"electrons_per_atom": 1.6, "centre_eV": -6.22, "lower_mark_eV": -8.2, "upper_mark_eV": -1.5}, "Ga 4p": {"electrons_per_atom": 2.8, "centre_eV": -2.51, "lower_mark_eV": -5.7, "upper_mark_eV": -0.2}}, "states_at_the_fermi_level_per_eV_per_atom": 0.46, "mean_states_per_eV_per_atom_in_ranges_from_the_fermi_level": {"−1.5 to 0 eV": 0.36, "−0.3 to 0 eV": 0.58, "0 to 0.3 eV": 0.36, "0 to 1.5 eV": 0.44}, "shares_at_the_fermi_level_percent": {"Ga 4p": 36, "Ca 3d": 26, "Au 5d": 8, "Ga 4s": 2, "the rest": 29}, "states_at_the_fermi_level_per_eV_per_atom_of_its_element": {"Ca 3d": 0.35, "Au 5d": 0.074, "Ga 4s": 0.054, "Ga 4p": 0.99}}, "ground_state": {"method": "r²SCAN", "program": "our DFT code", "energy_above_hull_meV_per_atom": 26, "magnetic_order": "none"}, "notes_on_the_results": {"notes": ["Within 1.5 eV of the Fermi level the density of states, per eV and atom and averaged over about 0.1 eV, is highest (0.64) at +0.70 eV. It stays above half of that from −0.72 to +1.43 eV. Within 1.5 eV of the Fermi level it is lowest (0.24) at the lower end of that range.", "The remaining notes are on the crystal's structure and ground state.", "Another structure of this formula, one built by analogy with a form of Ca₂Au₃Zn, in space group Cm, lies 24 meV per atom below the crystal."]}, "run_times": {"this_property": ["Our DFT code, r²SCAN single point with density of states, 2 runs (12 atoms, 7×7×7 k-mesh, 12×12×12 k-mesh for the density of states): 39 to 99 s each on 16 vCPUs (Intel Xeon).", "Of these, the runs added for the analysis of the shells (methods run: r²SCAN) used 26 vCPU-minutes.", "Of these, the runs added for the analysis of the Fermi level (methods run: r²SCAN) used 10 vCPU-minutes.", "A calculation may also rest on runs that weren't added for it."]}}